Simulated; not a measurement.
{"formula": "GaAlTe2", "space_group": "P-6m2", "property": "band gap", "method": {"name": "HSE06, without phonons or spin–orbit coupling, but for the values that name the coupling", "program": "dft", "known_error": "In our tests on 150 semiconductors to which it gave 1 to 4 eV, HSE06 missed the measured gap by 0.3 eV on average, and was up to about 1 eV too narrow in ionic ones."}, "notes": ["The change that spin–orbit coupling makes to the gap is from HSE06 made self-consistent with it.", "In our tests on 16 gaps under 4 eV, HSE06 with the coupling was 0.2 eV narrower than measured on average, and it can be 1 eV narrower in an ionic crystal."], "caution": "The crystal's structure or ground state is in some doubt; see the notes after the results.", "structure": {"cell": {"a": 4.076, "c": 17.142}, "sites": [["Ga", "2g", 0, 0, 0.0708], ["Al", "2h", "1/3", "2/3", 0.4253], ["Te", "2g", 0, 0, 0.3513], ["Te", "2i", "2/3", "1/3", 0.144]], "relaxed_in": "r²SCAN+rVV10", "starting_structure": "a calculated one, made by putting other elements into a structure from the Materials Project or the Crystallography Open Database and relaxing it with the learned potential PET-OMat"}, "values": {"band_gap_eV": 1.2, "gap_type": "indirect", "valence_top_at": "Γ", "conduction_bottom_at": "L", "least_direct_gap_eV": 1.78, "least_direct_gap_at": "Γ", "band_gap_with_spin_orbit_eV": 1.1, "least_direct_gap_with_spin_orbit_eV": 1.69}, "ground_state": {"method": "r²SCAN+rVV10", "program": "dft", "energy_above_hull_meV_per_atom": 14, "band_gap_eV": 0.81, "band_gap_with_spin_orbit_eV": 0.73, "magnetic_order": "none"}, "notes_on_the_results": {"notes": ["The remaining notes are on the crystal's structure and ground state.", "The crystal lies 14 meV per atom above another structure of this formula, one from our own calculations in space group Cm."]}, "run_times": {"this_property": ["HSE06 single point with band energies, 2 runs (8 atoms): 10 s (16 k-points, bands at 1 k-point) and 37 s (98 k-points, bands at 4 k-points) on 16 vCPUs (AMD EPYC).", "HSE06+SOC single point with band energies (8 atoms, 16 k-points, bands at 1 k-point): 61 s on 16 vCPUs (AMD EPYC).", "Together these used 29 vCPU-minutes."]}}